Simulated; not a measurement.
{"formula": "Ca2MgZn", "space_group": "Cmcm", "property": "plasma frequency and Fermi velocity", "method": {"name": "r²SCAN", "program": "The DFT code and BoltzTraP2 26.3.1", "known_error": "In our tests on 28 metals, its plasma frequencies missed the measured ones by 13% in the median and were mostly too high, most of all in the magnets Fe and FeSn, at 1.7 and 2.6 times the measured."}, "notes": ["BoltzTraP2 interpolated the bands from 2873 irreducible k-points. The sums over the Fermi surface are at 300 K, without spin–orbit coupling. The plasma frequency is Drude's, unscreened. All electrons are taken to have one mean free path λ, which isn't calculated. Correlations that make electrons heavier are left out."], "values": {"plasma_frequency_eV": 4.12, "rms_fermi_velocity_1e5_m_per_s": 4.95, "resistivity_times_mean_free_path_1e-16_ohm_m2": 15.8, "lowest_plasma_frequency_eV": 3.14, "highest_plasma_frequency_eV": 4.76, "resistivity_times_mean_free_path_along_best_axis_1e-16_ohm_m2": 12.7, "resistivity_times_mean_free_path_along_worst_axis_1e-16_ohm_m2": 24.4}, "structure": {"cell": {"a": 9.544, "b": 7.869, "c": 5.95}, "sites": [["Ca", "8g", 0.1814, 0.3569, 0.25], ["Mg", "4a", 0, 0, 0], ["Zn", "4c", 0, 0.6966, 0.25]], "relaxed_in": "r²SCAN", "starting_structure": "a calculated one from the Alexandria database"}, "ground_state": {"method": "r²SCAN", "program": "dft", "energy_above_hull_meV_per_atom": 11, "magnetic_order": "none"}, "notes_on_the_results": {"notes": ["The plasma frequency is 4.76 eV along b, 4.29 along c and 3.14 along a, with a root mean square of 4.12. On their own k-mesh, these sums have 0.74 states per eV and atom at the Fermi level.", "The resistivity times λ is 12.7 × 10⁻¹⁶ Ω m² along b, 14.2 along c and 24.4 along a, with a harmonic mean of 15.8."]}, "run_times": {"this_property": ["r²SCAN single point with band energies (8 atoms, 200 k-points, bands at 72 k-points): 22 s on 4 vCPUs (AMD EPYC).", "r²SCAN single point with band energies, 8 runs (8 atoms, 200 k-points): from 8 s (bands at 175 k-points) to 38 s (bands at 2,873 k-points) on 16 vCPUs (AMD EPYC), summing to 1.9 min.", "BoltzTraP2, band interpolation and Boltzmann transport, 5 runs (8 atoms, 6 bands): from 5 s (72 irreducible k-points) to 72 s (2,873 irreducible k-points) on 4 vCPUs, summing to 1.7 min.", "Together these used 39 vCPU-minutes."]}}